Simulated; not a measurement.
{"formula": "SrSnN2", "space_group": "I-42d", "property": "electronic permittivity and Born charges", "method": {"name": "HSE06 perturbation theory, with the ions held, on the structure from r²SCAN", "program": "dft", "known_error": "In our tests of HSE06 on 19 crystals without moments, the electronic permittivity was typically 2% from the measured one, and at worst 35% too low."}, "notes": ["The indices and the reflectance, at normal incidence, hold well below the gap and above the vibrations, and the polarisability is by Clausius and Mossotti's relation. A single permittivity is a mean over directions, and the single index and the reflectance follow from the mean electronic permittivity. The principal indices are listed lowest first, and the birefringence is their spread.", "Tensors have x along a and y in the plane of a and b, and a Born tensor is that of the atom at its site's listed position, with a row for each direction of the field.", "The structure's stability wasn't tested in HSE06.", "The values leave out spin–orbit coupling.", "The remaining notes are on the crystal's structure and ground state.", "The gap in r²SCAN is typically 20 to 30% too narrow, by our tests."], "caution": "The crystal's structure or ground state is in some doubt; see the notes after the results.", "structure": {"cell": {"a": 5.926, "c": 7.742}, "sites": [["Sr", "4a", 0, 0, 0], ["Sn", "4b", 0, 0, 0.5], ["N", "8d", 0.3167, 0.25, 0.125]], "relaxed_in": "r²SCAN", "starting_structure": "a calculated one from the Alexandria database"}, "values": {"electronic_permittivity": 5.51, "refractive_index": 2.35, "principal_refractive_indices": [2.302, 2.371, 2.371], "birefringence": 0.069, "reflectance_below_the_gap": 0.162, "electronic_polarisability_Å3_per_formula_unit": 9.75, "electronic_permittivity_tensor": [[5.62, 0, 0], [0, 5.62, 0], [0, 0, 5.3]], "born_charges_e": [{"site": "Sr", "mean": 2.44, "tensor": [[2.58, 0.04, 0], [-0.04, 2.58, 0], [0, 0, 2.17]]}, {"site": "Sn", "mean": 3.24, "tensor": [[3.37, -0.65, 0], [0.65, 3.37, 0], [0, 0, 2.99]]}, {"site": "N", "mean": -2.84, "tensor": [[-2.81, 0, 0], [0, -3.13, 0.31], [0, 0.68, -2.58]]}]}, "ground_state": {"method": "r²SCAN", "program": "dft", "energy_above_hull_meV_per_atom": 0, "magnetic_order": "none"}, "notes_on_the_results": {"notes": ["The remaining notes are on the crystal's structure and ground state.", "In a separate calculation of its elastic constants at 0 K, a strain lowered the structure's energy, so it came out mechanically unstable. These values are for it undistorted."]}, "run_times": {"this_property": ["HSE06 single point (8 atoms, 3×3×3 k-mesh): 11 s on 16 vCPUs (Intel Xeon).", "HSE06 DFPT permittivity and Born charges with their ground state (8 atoms, 3×3×3 k-mesh, 6×6×6 k-mesh for the field's response in a reduced basis, 8×8×8 k-mesh for the sum of the electric susceptibility, 3×3×3 k-mesh for the exact exchange in that response): 9.8 min on 16 vCPUs (Intel Xeon).", "Together these used 2.7 vCPU-hours."]}}